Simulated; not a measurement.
{"formula": "Ba2PdP3", "space_group": "P2_1/c", "property": "orbital make-up of the electronic states", "method": {"name": "r²SCAN+rVV10, with Löwdin's projections of the states", "program": "our DFT code", "known_error": "In our tests on 61 crystals, our DFT code and VASP agreed within 0.05 eV on a centre and 1 point on a share nine times in ten, but another choice of orbitals often changes a share by 10 to 60% of itself, and typically moves a centre by 0.1 eV, or by 0.3 for an early metal's d and 0.7 for a metal's p."}, "notes": ["Our DFT code projects the states on free atoms' orbitals, made orthogonal by Löwdin's method, and our own script averages over energy, so counts and shares are approximate.", "A shell's centre is the mean energy of the middle 80% of its filled states, over all its element's atoms, and its marks are the means around their 10% and 90% points. Its count includes its share of the bonds, so a formally empty shell has one too.", "Energies are from the Fermi level, and states are counted down to −12 eV, or −17 for Ba 5p and P 3p. A shell may have gaps between its marks, so its centre is a mean and needn't be a level. Weight in a distant band can pull a mark far out, and the centre too.", "Densities of states are of both spins, and are converged to about 5%, except beside narrow peaks and in dips. Those at the Fermi level are averaged over about 0.1 eV, so beside a steep edge they take in its tail.", "The rest of the states lies in shells that aren't named, such as most elements' outer s, or in no orbital, as between the atoms. Most metals' empty p shells aren't projected on, so their neighbours' counts and shares take in part of that weight.", "The empty d shell of Ba is projected on for the shares, and not for the counts.", "The d shell of Ba is wide enough to take in part of the neighbours' states, so its weight at the Fermi level can be too high.", "These states are calculated without spin–orbit coupling, which would split Ba 5p."], "values": {"filled_shells": {"Ba 5p": {"electrons_per_atom": 6.0, "centre_eV": -13.52, "lower_mark_eV": -14.1, "upper_mark_eV": -12.4}, "Pd 4d": {"electrons_per_atom": 9.4, "centre_eV": -3.22, "lower_mark_eV": -4.9, "upper_mark_eV": -1.6}, "P 3p": {"electrons_per_atom": 4.1, "centre_eV": -3.29, "lower_mark_eV": -7.8, "upper_mark_eV": -0.7}}, "states_at_the_fermi_level_per_eV_per_atom": 0.4, "mean_states_per_eV_per_atom_in_ranges_from_the_fermi_level": {"−1.5 to 0 eV": 0.42, "−0.3 to 0 eV": 0.38, "0 to 0.3 eV": 0.44, "0 to 1.5 eV": 0.24}, "shares_at_the_fermi_level_percent": {"P 3p": 56, "Ba 5d": 23, "Pd 4d": 13, "the rest": 8}, "states_at_the_fermi_level_per_eV_per_atom_of_its_element": {"Ba 5d": 0.27, "Pd 4d": 0.32, "P 3p": 0.45}}, "structure": {"cell": {"a": 6.451, "b": 7.202, "c": 12.822, "beta": 91.89}, "sites": [["Ba", "4e", 0.1214, 0.2446, 0.1629], ["Ba", "4e", 0.3321, 0.7491, 0.5609], ["Pd", "4e", 0.3843, 0.6, 0.3065], ["P", "4e", 0.1845, 0.108, 0.9047], ["P", "4e", 0.1853, 0.0918, 0.4046], ["P", "4e", 0.4031, 0.5733, 0.808]], "relaxed_in": "r²SCAN+rVV10", "starting_structure": "a calculated one from the Materials Project"}, "ground_state": {"method": "r²SCAN+rVV10", "program": "our DFT code", "energy_above_hull_meV_per_atom": 0, "magnetic_order": "none"}, "notes_on_the_results": {"notes": ["Within 1.5 eV of the Fermi level the density of states, per eV and atom and averaged over about 0.1 eV, is highest (0.66) at the lower end of that range. Unaveraged, it is under 0.002, as in a gap or a very light band, from about +0.83 to +1.03 eV."]}, "run_times": {"this_property": ["Our DFT code, r²SCAN+rVV10 single point with density of states, 2 runs (24 atoms, 90 k-points, 450-point k-mesh for the density of states): 80 to 88 s each on 16 vCPUs (AMD EPYC).", "Of these, the runs added for the analysis of the shells (methods run: r²SCAN+rVV10) used 23 vCPU-minutes.", "Of these, the runs added for the analysis of the Fermi level (methods run: r²SCAN+rVV10) used 21 vCPU-minutes.", "A calculation may also rest on runs that weren't added for it."]}}